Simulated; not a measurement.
{"formula": "KBiVCl6", "space_group": "P-31c", "property": "relaxed structure and formation energy", "method": {"name": "r²SCAN+U+rVV10 (U = 1 eV on V)", "program": "dft", "known_error": "On oxides and halides with a U in our tests, it missed measured formation enthalpies by 0.03 eV per atom and volumes by 2% on average. Its competing phases and elements may have used any of our builds. Put on one zero, their energies agreed within 0.13 meV per atom in nine of ten, but about one magnetic run in fifty ended in another state."}, "notes": ["A learned potential took the relaxation's first steps, and DFT finished it. No distortion of lower symmetry was looked for, except any that an order of spins or orbitals brings, so the crystal may be unstable against one.", "The values with spin–orbit coupling rest on a further run, with no atom moved and the spins started along c. All the others leave it out. In our tests on four compounds of Pb, formation energies lay 0.12 eV per atom below measured enthalpies on average without the coupling, and 0.03 below with it.", "The hull is built from a list of measured and predicted phases of these elements, in the same method. Most of those were relaxed by a learned potential and then loosely by DFT, which in a few left the potential's cell as it was.", "The energies of the metals with a U, and of O₂, F₂ and Cl₂, each have a shift that is fitted to measured formation enthalpies.", "The formation energy is relative to bcc K, rhombohedral Bi, V's fitted energy and Cl₂'s fitted energy.", "Our list of phases has no other structure of this formula, so none was compared.", "In our tests on five chlorides and bromides, the gap in r²SCAN with a U was up to 1.5 eV too narrow.", "With spin–orbit coupling a gap in r²SCAN+U+rVV10 is usually too narrow, so it needn't be nearer the real one than the gap without.", "r²SCAN+U+rVV10 can choose the wrong magnetic order, or give one to a crystal that really has none."], "caution": "Some of these results are doubtful; see the notes after them.", "structure": {"cell": {"a": 6.778, "c": 13.124}, "sites": [["K", "2b", 0, 0, 0], ["Bi", "2c", "1/3", "2/3", 0.25], ["V", "2d", "2/3", "1/3", 0.25], ["Cl", "12i", 0.0242, 0.379, 0.6376]], "relaxed_in": "r²SCAN+U+rVV10 (U = 1 eV on V)", "before_relaxation": {"source": "a calculated one from the Alexandria database", "space_group": "P-31c", "cell": {"a": 6.869, "c": 13.66}, "sites": [["K", "2b", 0, 0, 0], ["Bi", "2c", "1/3", "2/3", 0.25], ["V", "2d", "2/3", "1/3", 0.25], ["Cl", "12i", 0.0273, 0.3839, 0.643]]}}, "values": {"formation_energy_eV_per_atom": -1.553, "energy_above_hull_meV_per_atom": 27, "band_gap_eV": 2.46, "gap_is_direct": true, "least_direct_gap_eV": 2.46, "density_g_per_cm3": 3.25, "volume_Å3_per_atom": 29.01, "magnetic_order": "ferromagnetic", "kind_of_order_is_decided_in_this_method": false, "net_moment_μB_per_formula_unit": 3.0, "formation_energy_with_spin_orbit_eV_per_atom": -1.504, "band_gap_with_spin_orbit_eV": 1.47, "dimensions_of_bonding": 3, "is_polar": false, "nearest_neighbours_Å": {"V–Cl": 2.51, "Bi–Cl": 2.72, "K–Cl": 3.08}, "neighbours": {"K": "6 Cl at 3.08 Å [KCl₆ octahedron]", "Bi": "6 Cl at 2.72 Å [BiCl₆ octahedron, angles 79 to 95°]", "V": "6 Cl at 2.51 Å [VCl₆ octahedron, angles 87 to 95°]", "Cl": "1 V at 2.51 Å, 1 Bi at 2.72 Å (V–Cl–Bi 97°) and 1 K at 3.08 Å"}, "shortest_distances_of_other_pairs_Å": {"Bi–V": 3.91}, "lowest_mixture_of_other_formulas": [{"formula": "K2BiCl5", "space_group": "Pnma", "share_of_atoms": 0.444, "formation_energy_eV_per_atom": -1.765, "structure_is_from": "Alexandria"}, {"formula": "VCl2", "space_group": "P-3m1", "share_of_atoms": 0.333, "formation_energy_eV_per_atom": -1.623, "structure_is_from": "the Materials Project"}, {"formula": "BiCl3", "space_group": "Cmc2_1", "share_of_atoms": 0.222, "formation_energy_eV_per_atom": -1.146, "structure_is_from": "our own calculations"}], "energy_above_that_mixture_meV_per_atom": 27}, "notes_on_the_results": {"notes": ["The lowest orders that were compared lie within 1 meV per magnetic atom of each other, so in this method the crystal would order only below about 10 K, if at all, unless other pairs of spins couple more strongly.", "Through its 6 Cl, Bi shares edges with 3 V. Through its 6 Cl, V shares edges with 3 Bi. That count leaves out K.", "The magnetic order is undecided, since the lowest states are too close to rank with confidence.", "The gap depends on the order: in r²SCAN+U+rVV10 and on the same k-points, another state, with opposed spins and no net moment, has a gap that is 0.06 eV wider.", "Occupations of the d shells' natural orbitals, out of 1 for each spin, with U = 1 eV on V: V, majority 0.99 × 3, 0.15 × 2 and minority 0.12 × 2, 0.03 × 3.", "The band gap is direct, at Γ. Both edges of the gap belong to the majority spin."]}, "run_times": {"relaxation_and_ground_state": ["The learned potential PET-OMat, first guess at the structure, which DFT may not use (18 atoms): 9 s on 4 vCPUs (AMD EPYC).", "r²SCAN+U+rVV10 single point, 4 runs (18 atoms, spin-polarised): from 26 s (18 k-points, light settings) to 35 s (32 k-points) on 4 vCPUs (Intel Xeon), summing to 2.1 min.", "r²SCAN+U+rVV10 single point, 6 runs (spin-polarised): from 19 s to 32 s (both of those: 36 atoms, 16 k-points, light settings) on 16 vCPUs (Intel Xeon), summing to 2.4 min.", "r²SCAN+U+rVV10 relaxation (18 atoms, 32 k-points, spin-polarised, 7 steps): 23 s on 16 vCPUs (Intel Xeon).", "r²SCAN+U+rVV10 single point (18 atoms, 18 k-points, light settings): 47 s on 4 vCPUs (Intel Xeon).", "r²SCAN+U+rVV10 single point with band energies, 3 runs (18 atoms, spin-polarised): from 13 s (75 k-points, bands at 3 k-points) to 23 s (75 k-points, bands at 25 k-points) on 16 vCPUs (Intel Xeon), summing to 52 s.", "r²SCAN+U+rVV10+SOC single point with band energies, 2 runs (18 atoms, 18 k-points): 29 s (with a search for the band edges over many further k-points) and 43 s (bands at 10 k-points) on 16 vCPUs (Intel Xeon).", "Together these used 89 vCPU-minutes."]}}